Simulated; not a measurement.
{"step": "cyclo[C(CHCH3)CHCHCHCH]* + O* → cyclo[C(CHCH2)CHCHCHCH]* + OH*", "face": "Mo(110)", "about": "Part of a network of reactions for the thermal atomic layer deposition of Mo on itself. The slab was cut from the crystal at rev-vdW-DF2's lattice (a = 3.149 Å), and is 6.7 Å thick, with its lowest 50% of atoms held. In rev-vdW-DF2's tests of this slab with Cl, CO and an adatom, a finer k-mesh than the energies' moved an energy of adsorption by up to 0.03 eV (1.5%), a wider cell (where the site was the same) by 0.02 eV (0.8%), and more held layers by 0.02 eV (0.9%), where the percentages are of those energies' mean size. ", "method": "Plane-wave PAW DFT in our DFT code. rev-vdW-DF2 made the structures and vibrations, from starts that learned potentials proposed, and r²SCAN+rVV10, optB88-vdW and RPBE are single points on those structures. optB88-vdW is close kin to rev-vdW-DF2, so their agreement shows little, and RPBE has no dispersion, so it binds large fragments too weakly. A star marks what is adsorbed. Each fragment is alone in its cell on a clean face, where a film that grows is crowded and rough. Energies are electronic, with no zero-point energy unless they say so. The slab is Mo64, with its lowest 32 atoms held, in a cell of 1.12 nm² by 25 Å, with a dipole correction. Its k-mesh is 2×2 shifted for structures and 3×3 for energies, which are extrapolated from a Gaussian smearing of 0.2 eV. Each energy had a search for lower electronic states. rev-vdW-DF2's also tested for a magnet, and the other methods have spin only where it found one. Wavenumbers are with the slab held still, so by the reduced mass the stretch of a bond to one of its atoms is too low, by up to about half where that atom is much the lighter. Reactants and products are each at their lowest found, and apart, from runs that aren't among those timed here. Atoms count as bonded within 1.22 times the sum of their covalent radii plus 0.1 Å, and hollows of different stacking aren't told apart.", "search": "The learned potential PET-MAD began 18 scans and 40 guesses with the bonds half made, and refined the lowest, which it also tried at 24 other places. Another learned potential climbed from 32 copies of the lowest tops. DFT tried 4 of the lowest paths, and a lower one may exist. Moves between sites and conformers are taken to be faster than the step. One calculator jumped between all these structures, which is the likely cause of any warning on its trajectory's energy.", "known_errors": ["Against 15 barriers of small molecules on Ru, Rh, Ir and NiAl, derived from measurements (three are those of functionals that match molecular beams, one of them RPBE), the mean absolute error was 0.41 eV (46% of the mean size) in rev-vdW-DF2, 0.50 (55%) in r²SCAN+rVV10, 0.35 (39%) in optB88-vdW and 0.16 (18%) in RPBE. On average rev-vdW-DF2 put the 7 from the gas 0.56 eV (77%) too low, the 5 splittings on the surface 0.29 eV (31%) too low and the 3 recombinations 0.28 eV (22%) too high. In rev-vdW-DF2, 29 differences between them of over 0.2 eV (0.87 on average) were 58% off, and 86% had the right sign. So rev-vdW-DF2 missed our pass mark (0.2 eV and 25%, with differences under 50% off and 85% right in sign). RPBE met it. Trends between faces are barely tested. No measured case had a halogen, a precursor or a large ligand, or was on Mo or a silicide.", "A random 162 steps were searched again on PET-MAD alone, about three times as hard and from another seed. In rev-vdW-DF2 its top was over 0.1 eV lower (about 14% of a typical barrier) in 24, and that much higher in 11. Only 10 of the lower ones were converged saddles that lead to the products, and those were at most 0.5 eV lower.", "As a test of the program alone, VASP made r²SCAN+rVV10 single points on the same structures for 1099 steps of smaller fragments without spin. Its barriers differed from our DFT code's by a mean 0.004 eV (0.6% of their mean size), and by at most 0.03."], "outcome": "The top is a saddle that was converged on DFT's forces, with a negative curvature along its mode. DFT relaxations from its two sides gave the structures before and after it. Those could stop at 0.05 eV/Å, so either may be a shelf and no true minimum.", "top_above_the_reactants_eV": {"rev-vdW-DF2": 1.12, "r²SCAN+rVV10": 1.16, "optB88-vdW": 1.19, "RPBE": 1.2, "range": "0.08 eV, 7% of their mean size (0.07 eV without RPBE)"}, "reaction_energy_eV": {"rev-vdW-DF2": 0.32, "r²SCAN+rVV10": 0.29, "optB88-vdW": 0.38, "RPBE": 0.44, "range": "0.15 eV, 42% of their mean size (0.09 eV without RPBE)", "signs": "agree"}, "rates": {"about": "By transition-state theory, at kT/h over the highest in free energy of the top and the two sides, with no tunnelling, diffusion or count of equivalent paths. Where two fragments meet, a constant is per site, and is to be multiplied by both coverages. The adsorbate's atoms vibrate harmonically on a rigid slab, with imaginary modes and those under 50 cm⁻¹ raised to that, which understates the entropy of what is loosely bound.", "°C": [200, 300, 400], "forward": {"rev-vdW-DF2_zero_point_change_to_the_top_eV": -0.15, "rev-vdW-DF2_prefactor_over_the_top_at_300_°C_per_s": "4.1e+12", "log10_rate_constant_per_s": {"rev-vdW-DF2": [2.3, 4.1, 5.4], "r²SCAN+rVV10": [1.8, 3.7, 5.1], "optB88-vdW": [1.5, 3.5, 4.9], "RPBE": [1.4, 3.4, 4.8], "range": [0.9, 0.7, 0.6], "range_without_RPBE": [0.8, 0.6, 0.5]}}, "backward": {"rev-vdW-DF2_zero_point_change_to_the_top_eV": -0.13, "rev-vdW-DF2_prefactor_over_the_top_at_300_°C_per_s": "1.4e+13", "log10_rate_constant_per_s": {"rev-vdW-DF2": [6.1, 7.3, 8.2], "r²SCAN+rVV10": [5.3, 6.7, 7.7], "optB88-vdW": [5.9, 7.2, 8.1], "RPBE": [6.4, 7.6, 8.5], "range": [1.1, 0.9, 0.8], "range_without_RPBE": [0.8, 0.6, 0.5]}}}, "in_rev-vdW-DF2": {"apart": {"cyclo[C(CHCH3)CHCHCHCH]*": "C to 2 Mo (×4); C to 1 Mo (×2)", "O*": "O to 3 Mo", "cyclo[C(CHCH2)CHCHCHCH]*": "C to 3 Mo; C to 1 Mo (×4); C to 2 Mo (×2)", "OH*": "O to 3 Mo"}, "along_the_path": {"before": {"eV_against_the_top_on_the_structures_mesh": -1.16, "parting_C1–H3_Å": 1.14, "forming_H3–O16_Å": 2.39, "bonded": "C to 1 Mo (×3); H to 1 Mo; C to 2 Mo (×4); O to 3 Mo"}, "top": {"eV_against_the_top_on_the_structures_mesh": 0.0, "parting_C1–H3_Å": 1.6, "forming_H3–O16_Å": 1.22, "bonded": "C to 1 Mo (×3); C to 2 Mo (×4); O to 3 Mo"}, "after": {"eV_against_the_top_on_the_structures_mesh": -0.56, "parting_C1–H3_Å": 2.89, "forming_H3–O16_Å": 0.97, "bonded": "C to 1 Mo (×3); C to 2 Mo (×4); O to 3 Mo"}}, "at_the_top": {"bonds_to_the_slab_Å": {"C1–Mo(s)": [2.35], "C5–Mo(s)": [2.43, 2.44], "C7–Mo(s)": [2.21], "C8–Mo(s)": [2.46, 2.56], "C10–Mo(s)": [2.45, 2.59], "C12–Mo(s)": [2.21], "C14–Mo(s)": [2.45, 2.61], "O16–Mo(s)": [2.14, 2.17, 2.2]}, "own_bonds_Å": {"C1–C5": 1.5, "C5–C7": 1.46, "C7–C8": 1.46, "C8–C10": 1.48, "C10–C12": 1.45, "C7–C14": 1.47, "C12–C14": 1.45, "H3–O16": 1.22}, "bader_charge_e": -2.04, "bader_charges_e": {"C1": -0.32, "C5": -0.21, "C7": -0.15, "C8": -0.23, "C10": -0.23, "C12": -0.19, "C14": -0.25, "O16": -1.15}, "work_function_eV": {"clean": 4.84, "with_it": 4.07}, "d_band_centre_of_the_bonded_atoms_when_clean_eV": -0.21, "largest_move_of_a_slab_atom_Å": 0.15, "wavenumbers_cm-1": "1315i 91 132 162 215 238 251 279 287 312 371 420 447 469 570 574 614 634 639 717 744 772 789 852 870 892 929 963 968 1012 1021 1109 1162 1174 1230 1244 1280 1286 1322 1369 1394 2907 2943 3000 3015 3069 3080 3109", "structure_Å": "C1 0.00 0.00 2.39; H2 0.62 0.62 3.07; H3 1.32 -0.48 1.64; H4 -0.10 -1.02 2.80; C5 -1.32 0.66 2.15; H6 -1.39 1.69 2.52; C7 -2.59 -0.05 2.19; C8 -3.91 0.58 2.17; H9 -4.10 1.56 2.62; C10 -4.91 -0.51 2.22; H11 -5.91 -0.36 2.65; C12 -4.22 -1.78 2.32; H13 -4.60 -2.64 2.87; C14 -2.81 -1.50 2.08; H15 -2.03 -2.23 2.36; O16 2.37 -1.04 1.37; Mo(s) -0.01 0.56 0.12; Mo(s) -2.62 0.59 0.08; Mo(s) -5.38 0.60 0.08; Mo(s) -4.48 -1.99 0.14; Mo(s) -1.71 -2.12 -0.02; Mo(s) 0.95 -2.05 0.02; Mo(s) 2.78 0.58 0.04; Mo(s) 3.72 -2.08 0.04"}}, "run_times": ["a search for a fragment's poses with the learned potential PET-MAD (79 atoms): 417 s on 16 vCPUs (AMD EPYC).", "a search for a step's saddles with the learned potential PET-MAD (80 atoms): 823 s on 16 vCPUs (Intel Xeon).", "rev-vdW-DF2 search for a saddle and its ends in our DFT code, with the learned potential PET-MAD choosing the steps, 2 runs (80 atoms): 1,323 to 1,728 s each on 16 vCPUs (Intel Xeon).", "rev-vdW-DF2 relaxation of a slab in our DFT code (64 atoms): 29 s on 16 vCPUs (AMD EPYC).", "rev-vdW-DF2 single point on a slab in our DFT code, with a search for lower electronic states, 3 runs (64 to 80 atoms): 20 to 525 s each on 16 vCPUs (AMD EPYC).", "r²SCAN+rVV10 single point on a slab in our DFT code, with a search for lower electronic states, 2 runs (64 to 80 atoms): 166 to 431 s each on 16 vCPUs (AMD EPYC, Intel Xeon).", "optB88-vdW single point on a slab in our DFT code, with a search for lower electronic states, 2 runs (64 to 80 atoms): 41 to 232 s each on 16 vCPUs (AMD EPYC, Intel Xeon).", "RPBE single point on a slab in our DFT code, with a search for lower electronic states, 2 runs (64 to 80 atoms): 45 to 64 s each on 16 vCPUs (AMD EPYC).", "searches for saddles and their ends with a learned potential, and not DFT (80 atoms): 23 s on one shared H100.", "rev-vdW-DF2 force constants of an adsorbate by finite differences in our DFT code, 3 runs (80 atoms): 544 to 2,183 s each on 16 vCPUs (AMD EPYC, Intel Xeon)."]}